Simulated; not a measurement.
{"what": "The least recoil energy that knocks Ni off a surface, as in sputtering and in the ion step of plasma atomic layer etching", "surface": "bare Ni(111)", "kick": "It's given to the Ni atom, along the outward normal.", "series": "Other records change the material, its ending, the modifier, its coverage, the kicked atoms or the angle.", "method": "Born–Oppenheimer molecular dynamics in plane-wave PAW DFT, with r²SCAN in VASP, a cutoff of 400 eV and no dipole correction. It has a shifted 2×2 mesh, Gaussian smearing of 0.2 eV, whose free energy it follows, and the PAW file Ni.", "search": "The kicked atoms are given one common velocity, and the rest start still, at 0 K. Velocity Verlet moves them on VASP's forces, with no thermostat and a time step that keeps each move under about 0.1 Å. As bonds stretch, the electrons are solved again from spin-polarised starts, and a lower state is taken. A trial near the threshold then goes back to about where that state became the lower. The energy that it still gains is added to the outward motion of the kicked atoms and their ligands. A trial ends once the leading atom has turned back, or has come clear, with whatever it carries, by 2.5 Å more than the covalent radii's sum and at least 4 Å, or by 0.8 Å less once it's over the whole slab and pulled by under 0.2 eV/Å. One that does neither in 1.6 ps or 700 steps, or that nears the slab's next image, counts as not leaving. One that is clear counts as leaving if it has energy to spare. That is its kinetic energy along the normal, less the binding that remains and the numerical drift of the total energy, of which a hot molecule, or one with atoms that weren't kicked, is charged only its rise's share. The binding comes from the slab and the fragment calculated apart, each neutral and as it stands. Kicks are tried until one that takes it off and one that doesn't lie within 6%. That assumes that a stronger kick never does less, which can fail where the atom runs into others or can take them with it. Where that seemed likely, a weaker kick was tried too.", "limits": "This is one site and one direction, and counts only the first flight. What leaves is taken to be neutral, and the electrons stay in their lowest state that was found. Their total spin is free to change, which a real flight may be too quick for, and would then cost more. There are no vibrations, which would spread the threshold, and no spin–orbit coupling, which would lower it for a heavy open-shell atom. It isn't the ion energy at which sputtering begins, since an ion passes on only part of its energy, and that has to be turned outwards.", "check_against_measurements": "Three thresholds in r²SCAN were checked against electron-beam damage. A threshold's largest part is the energy to free an atom, which was checked by 24 elements' cohesive energies, without zero-point or spin–orbit terms. In r²SCAN those are a mean of 0.36 eV (6%) off, and the differences between elements 0.51 eV (25%), of which 94% have the right sign. The three thresholds meet the marks that were set beforehand, but those differences miss theirs, of 20%, so a comparison between elemental solids is rough. Ni's own cohesive energy is 4.64 eV, 4.4% over the measured one (Kittel, 2005).", "slab": "Ni₆₀, over 62 Å². The slab was cut from the bulk crystal, with 5 atomic layers. The lowest 2 are held at the bulk's places. Its lattice is r²SCAN+rVV10's, from our DFT code. Its free atoms were relaxed in r²SCAN in VASP, to a largest force of 0.04 eV/Å. The relaxation was local, and in this one cell, so it can miss a reconstruction of the real face.", "threshold_in_r²SCAN": {"eV": 6.2, "between_eV": [6.141, 6.479], "found": "where the spare energy vanishes, by interpolation", "the_Ni_leaves_just_above_it_as": "Ni", "ratio_to_the_frozen_removal_energy": 1.05}, "the_kicked_atoms": {"about": "In r²SCAN, before the kick. Bonds are judged by distance, up to 1.25 times the covalent radii's sum, but none is counted between a compound's cations, and only one for an H on a non-metal. Bader's charges scatter by about 0.1 e between like atoms.", "kicked_mass_Da": 58.7, "depth_of_the_Ni_under_the_highest_atom_Å": 0.0, "bonds_to_the_rest_Å": {"Ni–Ni": [2.44, 2.44, 2.44, 2.45, 2.45, 2.45, 2.45, 2.45, 2.45]}, "Bader_charges_e": {"the_kicked_Ni": -0.03, "mean_of_the_atoms_that_hold_it": {"Ni": -0.01}}, "the_slab's_moment_μB": 45.39}, "frozen_removal_energy": {"about": "The energy to take the kicked atoms far away with every atom frozen, theirs and the slab's, as single points on the r²SCAN structure. The slab and the free atoms are each neutral, and each the lowest that a few starting spins led to. The other methods start from r²SCAN's electronic states, and only rVV10 has long-range dispersion. Nothing relaxes, so it's more than a desorption energy.", "eV": {"r²SCAN": 5.91, "r²SCAN+rVV10": 6.18, "PBEsol": 6.76, "RPBE": 5.06}, "the_methods": "agree that it costs energy", "spread_eV": 1.7, "spread_%_of_r²SCAN's": 28.7, "moments_in_r²SCAN_μB": {"free Ni": 2, "the slab that is left": 44.51}, "note": "The slab that is left has 37.0 μB in PBEsol and 37.3 μB in RPBE."}, "trials_in_r²SCAN": [{"kick_eV": 6.141, "outcome": "Ni comes clear, but would fall back", "after_fs": 238, "steps_calculated": 67, "highest_rise_Å": 4.23, "kinetic_energy_along_the_normal_eV": 0.05, "binding_that_remains_eV": 0.17, "spare_eV": -0.06, "gained_by_changes_of_spin_state_eV": 0.02, "drift_of_the_total_energy_%_of_the_kick": -1.0}, {"kick_eV": 6.479, "outcome": "Ni leaves", "after_fs": 188, "steps_calculated": 59, "highest_rise_Å": 4.37, "kinetic_energy_along_the_normal_eV": 0.33, "binding_that_remains_eV": 0.14, "spare_eV": 0.28, "gained_by_changes_of_spin_state_eV": 0.02, "drift_of_the_total_energy_%_of_the_kick": -1.4}, {"kick_eV": 8.567, "outcome": "Ni leaves", "after_fs": 117, "steps_calculated": 50, "highest_rise_Å": 4.45, "kinetic_energy_along_the_normal_eV": 2.51, "binding_that_remains_eV": 0.14, "spare_eV": 2.42, "gained_by_changes_of_spin_state_eV": 0.06, "drift_of_the_total_energy_%_of_the_kick": -0.5}], "the_slowest_flight_that_left": {"about": "In r²SCAN, after the kick of 6.479 eV. The rise, the kinetic energy and the pull are along the normal, for the centre of mass of the kicked atoms with any ligands that hung on them, less any that have broken away. Their moment is that within the PAW spheres, which hold only part of it.", "columns": ["fs", "rise_Å", "kinetic_energy_eV", "the_cell's_potential_energy_eV", "pull_back_eV_per_Å", "moment_μB"], "rows": [[12.95, 0.59, 5.76, 0.67, 1.95, 1.04], [23.6, 1.03, 5.01, 1.4, 1.75, 1.13], [37.53, 1.57, 3.93, 2.41, 2.23, 1.23], [50.78, 2.01, 2.93, 3.37, 2.21, 1.26], [69.83, 2.54, 1.88, 4.41, 1.76, 1.37], [93.97, 3.07, 1.13, 5.2, 1.15, 1.52], [119.49, 3.51, 0.73, 5.56, 0.71, 1.59], [159.71, 4.05, 0.42, 5.79, 0.39, 1.59]], "hardest_pull_eV_per_Å": 2.31, "at_a_rise_of_Å": 1.74, "as_Ni_comes_clear": {"angle_from_the_normal_deg": 3, "kinetic_energy_of_its_sideways_motion_eV": 0.0, "kinetic_energy_of_the_slab_eV": 0.06, "largest_move_of_an_atom_of_the_slab_Å": 0.15}}, "least_energy_of_a_particle_that_could_give_the_kick": {"about": "By the kinematics of one elastic head-on collision, from the r²SCAN threshold. They hold only for one direct hit from behind the atom, as by an electron that has crossed a thin foil, and aren't thresholds for a plasma's ions.", "an_ion_eV": {"He": 25.9, "Ne": 8.14, "Ar": 6.43, "Kr": 6.4, "Xe": 7.26}, "an_electron_keV": 145.0}, "tests_of_the_method": {"The frozen removal energy in r²SCAN on a Γ-centred 5×5 mesh": {"eV": 5.89, "difference_eV": -0.01, "difference_%": -0.2}}, "structure": {"about": "In Å, with atoms counted from 0.", "cell": [[8.488, 0.0, 0.0], [-4.244, 7.351, 0.0], [0.0, 0.0, 22.0]], "symbols": ["Ni", "Ni", "Ni", "Ni", "Ni", "Ni", "Ni", "Ni", "Ni", "Ni", "Ni", "Ni", "Ni", "Ni", "Ni", "Ni", "Ni", "Ni", "Ni", "Ni", "Ni", "Ni", "Ni", "Ni", "Ni", "Ni", "Ni", "Ni", "Ni", "Ni", "Ni", "Ni", "Ni", "Ni", "Ni", "Ni", "Ni", "Ni", "Ni", "Ni", "Ni", "Ni", "Ni", "Ni", "Ni", "Ni", "Ni", "Ni", "Ni", "Ni", "Ni", "Ni", "Ni", "Ni", "Ni", "Ni", "Ni", "Ni", "Ni", "Ni"], "positions": [[-1.415, 2.45, 2.0], [-1.415, 4.901, 2.0], [-3.537, 6.126, 2.0], [0.707, 1.225, 2.0], [0.707, 3.675, 2.0], [2.829, 0.0, 2.0], [2.829, 2.45, 2.0], [2.829, 4.901, 2.0], [0.707, 6.126, 2.0], [4.951, 1.225, 2.0], [4.951, 3.675, 2.0], [7.073, 0.0, 2.0], [-0.707, 1.225, 4.001], [-0.707, 3.675, 4.001], [-2.829, 4.901, 4.001], [1.415, 0.0, 4.001], [1.415, 2.45, 4.001], [-0.707, 6.126, 4.001], [3.537, 1.225, 4.001], [3.537, 3.675, 4.001], [1.415, 4.901, 4.001], [5.659, 0.0, 4.001], [5.659, 2.45, 4.001], [3.537, 6.126, 4.001], [-0.001, -0.002, 6.008], [-0.001, 2.448, 6.008], [-2.123, 3.674, 6.008], [-2.123, 6.124, 6.008], [2.121, 1.223, 6.008], [0.0, 4.899, 6.008], [4.243, -0.002, 6.008], [4.243, 2.449, 6.008], [2.121, 3.674, 6.009], [2.121, 6.124, 6.009], [6.365, 1.223, 6.009], [4.243, 4.899, 6.008], [-3.54, 6.121, 8.025], [0.705, 1.221, 8.024], [-1.416, 2.446, 8.024], [-1.416, 4.896, 8.025], [2.826, -0.005, 8.025], [0.704, 3.671, 8.025], [0.704, 6.12, 8.025], [4.948, 1.221, 8.025], [2.828, 2.445, 8.025], [2.827, 4.897, 8.025], [7.072, -0.004, 8.024], [4.949, 3.671, 8.025], [-2.83, 4.898, 10.013], [1.413, -0.002, 10.011], [-0.709, 1.225, 10.012], [-0.707, 3.675, 10.012], [-0.707, 6.124, 10.013], [1.414, 2.448, 10.013], [1.415, 4.899, 10.011], [5.657, -0.001, 10.012], [3.536, 1.223, 10.011], [3.536, 3.674, 10.012], [3.536, 6.125, 10.012], [5.658, 2.45, 10.012]], "held_atoms": [0, 1, 2, 3, 4, 5, 6, 7, 8, 9, 10, 11, 12, 13, 14, 15, 16, 17, 18, 19, 20, 21, 22, 23], "kicked_atoms": [48], "direction_of_the_kick": [0, 0, 1], "moves_of_over_0.2_Å_by_the_end_of_the_trial_at_6.479_eV": {"Ni 48": [-0.01, 0.04, 4.37]}}, "run_times": ["r²SCAN relaxation in VASP (60 atoms): 1,165 s on 32 vCPUs (Intel Xeon).", "single point in VASP (r²SCAN), 7 runs (59 to 60 atoms): 435 to 3,437 s each on 32 vCPUs (AMD EPYC, Intel Xeon).", "single points of a free atom or molecule in VASP, in several spin states (r²SCAN) (1 atoms): 456 s on 16 vCPUs (AMD EPYC).", "a leg of a r²SCAN trajectory in VASP, 14 runs (60 atoms): 1,934 to 8,408 s each on 32 vCPUs (AMD EPYC, Intel Xeon).", "single points in VASP (r²SCAN, r²SCAN+rVV10, PBEsol, RPBE), 2 runs (59 to 60 atoms): 1,264 to 1,386 s each on 32 vCPUs (AMD EPYC, Intel Xeon).", "single points of a free atom or molecule in VASP, in several spin states (r²SCAN, r²SCAN+rVV10, PBEsol, RPBE) (1 atoms): 834 s on 16 vCPUs (AMD EPYC).", "r²SCAN single point in VASP, with Bader's charges by critic2 (60 atoms): 608 s on 32 vCPUs (AMD EPYC)."]}